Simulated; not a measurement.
{"material": "amorphous SiO₂/largely crystalline HfO₂ with an oxide layer of 50% Ta and 50% Tl", "family": "dipole layers between amorphous silica and largely crystalline hafnia", "design": {"dopant": "Tl", "codopant": "Ta", "share": 50}, "added_cations_1e14_per_cm2": {"Ta": 3.63, "Tl": 3.63}, "method": "Learned potentials made this structure. NEP89 quenched the two films, and PET-MAD relaxed them, and then, with every mass set to 25 u, melted the middle of the stack at 5000 K, held it at 3200 K for 4.5 ps, cooled it to 1400 K in 9 ps and then to 100 K, and relaxed it. r²SCAN at 500 eV (PAW, Γ point, dipole correction) then relaxed it for up to 12 steps, towards 0.12 eV/Å. Atoms tagged 0 stayed where the potentials put them, and those tagged 2 moved as one body. The undoped stacks' and crystalline oxides' values were calculated beforehand in the DFT code, with the same PAW files. A threshold shift is the vacuum step of a blank, which is the same stack with a layer of HfO₂, less this stack's.", "check_against_measurements": "This method missed its check: for six elements, differences between mean shifts were 0.32 V off, where 0.25 was allowed and predicting no change gives 0.44. That supports a large change's direction, and not its size. The other quantities are unchecked. No measured shift was compared for Tl.", "limits": "There is no silicon channel, gate metal or fixed charge, and the layer was put at the interface by hand. The potentials have no explicit long-range electrostatics. PET-MAD's energies favour large dipoles more than r²SCAN's do, so it probably exaggerates differences between layers. The slab's free faces can set its gap. The melt's height is fixed by an assumed volume for each oxide, which the added thickness mostly repeats.", "note": "This is one small glass. Its step scatters from glass to glass by 0.6 to 1.2 V, depending on the layer, so only the mean of many is a prediction. A state's shares are as the DFT code divides it among the atoms, and another division would give other shares.", "zero_of_the_shifts": "The blank only adds HfO₂ to HfO₂, which should shift nothing, yet its vacuum step lies 0.26 ± 0.05 V from that of the stack with no layer, for an unknown cause. So the zero of these shifts is unsure by about that much, and those from the blank were mostly more negative than the measured ones.", "threshold_shift_of_all_cells_V": {"mean": -0.627, "standard_error": 0.073, "cells": 128, "mean_from_the_stack_with_no_layer": -0.362}, "r2SCAN": {"vacuum_step_hafnia_less_silica_eV": -0.114, "slab_gap_eV": 3.533, "highest_filled_state_shares": {"Si": 0.01, "O": 0.58, "Hf": 0.02, "Ta": 0.02, "Tl": 0.38}, "lowest_empty_state_shares": {"Si": 0.0, "O": 0.36, "Hf": 0.08, "Ta": 0.54, "Tl": 0.02}, "threshold_shift_V": -2.288, "largest_force_left_eV_per_angstrom": 0.244, "dopants": {"Ta": {"effective_coordination_number": 4.71, "oxygen_bond_angstrom": 1.928, "share_of_its_oxygens_on_Si": 0.26, "share_of_its_oxygens_on_Hf": 0.58}, "Tl": {"effective_coordination_number": 5.46, "oxygen_bond_angstrom": 2.833, "share_of_its_oxygens_on_Si": 0.58, "share_of_its_oxygens_on_Hf": 0.42}}, "Si_O_Si_bridges": 44, "oxygens_on_one_Si": 8, "O_O_bonds": 0}, "structure_from_the_learned_potentials": {"cell_angstrom": [10.5, 10.5, 29.0], "elements": "Si O O O O O Si Si Si O O Si O O O O Si O Si O O Si Si O O O Si O O Si O O Si Si O Si O Si O O Si Si Si O O O O O Si O O O O O O O O O Si O O O Si O Si O Si O O O Si O Hf Hf Hf O O O O O O O O O O O O Hf Hf Hf O O Hf Hf Hf O Hf Hf O Hf Hf O O O O O Hf O O O Hf Hf O Hf O O O Hf O Hf O O O O O O O O Hf O O O O O O Hf Hf Hf O Hf O O O O O Ta Ta Tl Ta O Tl O Tl O O O O O O Tl Ta O O O", "tags": "11100010111010010101100000010100011110001100100101010010101101101001010122221122211221111112112221212121112211112111221221111222221221212221112211111111111111111111", "positions_angstrom": [[9.624, 5.301, 11.232], [9.136, 5.32, 9.677], [4.361, 0.252, 10.04], [1.648, 9.165, 5.428], [3.771, 7.743, 5.051], [7.476, 1.032, 5.692], [3.818, 10.424, 11.582], [8.667, 5.42, 8.105], [7.387, 4.068, 13.137], [0.128, 1.062, 12.753], [6.177, 4.285, 10.191], [5.131, 8.196, 5.838], [9.634, 9.061, 12.976], [7.151, 5.95, 7.985], [3.136, 3.356, 6.994], [5.537, 6.619, 11.115], [9.757, 3.975, 6.082], [8.559, 4.419, 12.079], [4.71, 3.02, 6.966], [4.758, 2.63, 11.254], [1.952, 4.294, 9.175], [0.182, 9.459, 6.044], [2.316, 7.725, 5.747], [6.136, 0.165, 7.714], [9.752, 8.157, 5.707], [8.655, 4.036, 7.271], [6.038, 0.501, 6.154], [2.192, 10.463, 11.474], [9.465, 2.635, 5.277], [2.041, 4.108, 10.798], [4.958, 1.707, 6.028], [1.26, 6.576, 5.328], [10.224, 6.617, 5.892], [5.01, 8.064, 10.651], [5.805, 4.623, 12.74], [5.739, 2.704, 9.986], [7.083, 2.494, 13.168], [5.891, 5.716, 6.996], [1.317, 1.88, 8.295], [0.708, 3.971, 6.799], [5.854, 0.036, 9.327], [5.148, 5.036, 11.243], [0.189, 0.71, 8.454], [9.818, 6.382, 7.464], [7.736, 0.077, 14.224], [0.458, 9.828, 7.62], [9.933, 0.17, 5.329], [6.669, 1.341, 9.946], [9.016, 1.282, 6.045], [1.754, 2.53, 11.121], [6.062, 6.858, 5.822], [0.114, 0.548, 10.077], [9.345, 1.273, 7.666], [4.539, 5.926, 7.887], [3.695, 7.732, 9.7], [2.402, 7.455, 7.357], [9.62, 6.764, 11.931], [9.585, 5.311, 5.154], [1.006, 1.102, 11.411], [3.486, 4.884, 11.144], [4.741, 8.423, 7.408], [1.041, 10.338, 18.331], [9.632, 7.516, 13.418], [5.104, 2.772, 8.51], [8.021, 6.001, 15.509], [5.697, 9.625, 5.331], [1.774, 3.389, 7.864], [0.702, 4.868, 11.357], [5.662, 4.224, 6.396], [7.965, 2.199, 18.256], [3.788, 7.325, 8.164], [6.14, 8.994, 9.882], [4.416, 4.533, 23.51], [7.916, 9.786, 23.528], [6.165, 1.869, 22.413], [7.916, 0.754, 22.135], [2.579, 7.401, 20.089], [9.685, 2.124, 20.255], [6.167, 8.491, 23.897], [4.417, 3.28, 21.925], [7.919, 8.535, 21.942], [4.476, 7.46, 18.232], [4.345, 8.896, 11.862], [6.163, 5.68, 23.942], [6.162, 0.435, 23.949], [6.646, 6.277, 16.315], [6.169, 2.153, 20.216], [2.786, 6.092, 18.428], [4.419, 8.749, 19.781], [6.223, 6.167, 18.458], [6.13, 7.389, 20.255], [4.416, 0.753, 22.128], [9.568, 6.119, 18.508], [0.92, 3.636, 19.799], [4.415, 9.787, 23.524], [0.915, 0.754, 22.128], [0.915, 4.535, 23.515], [7.884, 3.551, 19.778], [4.418, 8.533, 21.941], [6.202, 0.876, 18.496], [7.914, 4.533, 23.513], [1.063, 2.246, 18.313], [2.666, 0.437, 23.946], [4.241, 2.121, 18.364], [9.728, 9.947, 20.106], [0.911, 5.111, 18.33], [2.667, 7.123, 22.422], [9.662, 3.241, 23.888], [5.386, 2.677, 15.004], [8.029, 10.242, 18.352], [4.454, 3.566, 19.767], [0.882, 8.782, 19.782], [9.669, 8.494, 23.898], [7.925, 8.811, 19.82], [9.641, 4.647, 20.028], [0.488, 7.207, 14.27], [7.916, 6.009, 22.13], [9.665, 1.872, 22.417], [6.27, 0.705, 16.524], [9.667, 7.124, 22.423], [2.667, 5.682, 23.943], [2.654, 9.971, 20.19], [9.748, 7.39, 20.244], [7.911, 7.458, 18.388], [2.722, 4.636, 19.99], [2.667, 3.242, 23.88], [0.911, 3.281, 21.931], [9.667, 0.436, 23.949], [2.666, 1.87, 22.411], [7.915, 3.281, 21.928], [9.311, 1.729, 15.335], [9.665, 5.682, 23.943], [0.917, 6.006, 22.129], [0.549, 7.775, 17.979], [0.916, 8.532, 21.941], [7.254, 1.746, 15.217], [0.916, 9.788, 23.524], [6.166, 7.124, 22.421], [6.164, 3.239, 23.882], [9.686, 0.903, 18.668], [6.136, 4.694, 19.982], [8.308, 7.03, 14.241], [4.417, 6.006, 22.124], [2.666, 8.494, 23.895], [9.396, 5.986, 16.383], [4.692, 2.561, 13.27], [9.607, 0.122, 14.231], [0.8, 8.232, 10.402], [2.676, 0.87, 18.827], [7.894, 4.925, 18.279], [0.724, 3.899, 15.699], [10.242, 9.512, 15.578], [4.97, 9.05, 15.671], [6.125, 9.891, 19.928], [3.164, 3.408, 13.534], [2.241, 6.434, 16.469], [4.188, 10.211, 18.274], [2.414, 9.059, 15.788], [4.436, 4.939, 18.107], [4.336, 5.487, 15.196], [1.079, 7.938, 16.018], [2.643, 2.093, 20.323], [7.776, 4.538, 14.654], [4.267, 0.707, 12.921]]}, "structure_after_r2SCAN": {"cell_angstrom": [10.5, 10.5, 29.0], "elements": "Si O O O O O Si Si Si O O Si O O O O Si O Si O O Si Si O O O Si O O Si O O Si Si O Si O Si O O Si Si Si O O O O O Si O O O O O O O O O Si O O O Si O Si O Si O O O Si O Hf Hf Hf O O O O O O O O O O O O Hf Hf Hf O O Hf Hf Hf O Hf Hf O Hf Hf O O O O O Hf O O O Hf Hf O Hf O O O Hf O Hf O O O O O O O O Hf O O O O O O Hf Hf Hf O Hf O O O O O Ta Ta Tl Ta O Tl O Tl O O O O O O Tl Ta O O O", "tags": "11100010111010010101100000010100011110001100100101010010101101101001010122221122211221111112112221212121112211112111221221111222221221212221112211111111111111111111", "positions_angstrom": [[9.634, 5.288, 11.11], [9.193, 5.092, 9.578], [4.383, 0.299, 10.027], [1.648, 9.165, 5.428], [3.771, 7.743, 5.051], [7.476, 1.032, 5.692], [3.845, 10.499, 11.577], [8.667, 5.42, 8.105], [7.434, 4.066, 13.02], [0.103, 1.119, 12.731], [6.209, 4.318, 10.123], [5.131, 8.196, 5.838], [9.517, 9.136, 12.591], [7.151, 5.95, 7.985], [3.136, 3.356, 6.994], [5.557, 6.656, 11.086], [9.757, 3.975, 6.082], [8.646, 4.369, 11.993], [4.71, 3.02, 6.966], [4.782, 2.674, 11.218], [1.959, 4.315, 9.155], [0.182, 9.459, 6.044], [2.316, 7.725, 5.747], [6.136, 0.165, 7.714], [9.752, 8.157, 5.707], [8.655, 4.036, 7.271], [6.038, 0.501, 6.154], [2.222, 10.571, 11.477], [9.465, 2.635, 5.277], [2.048, 4.173, 10.78], [4.958, 1.707, 6.028], [1.26, 6.576, 5.328], [10.224, 6.617, 5.892], [5.024, 8.104, 10.642], [5.847, 4.615, 12.638], [5.773, 2.73, 9.965], [7.149, 2.505, 13.125], [5.891, 5.716, 6.996], [1.317, 1.88, 8.295], [0.708, 3.971, 6.799], [5.876, 0.07, 9.33], [5.177, 5.068, 11.17], [0.189, 0.71, 8.454], [9.818, 6.382, 7.464], [7.704, 0.183, 13.979], [0.458, 9.828, 7.62], [9.933, 0.17, 5.329], [6.706, 1.371, 9.926], [9.016, 1.282, 6.045], [1.703, 2.611, 11.116], [6.062, 6.858, 5.822], [0.122, 0.572, 10.076], [9.345, 1.273, 7.666], [4.539, 5.926, 7.887], [3.713, 7.754, 9.692], [2.402, 7.455, 7.357], [9.361, 6.837, 11.467], [9.585, 5.311, 5.154], [0.997, 1.164, 11.4], [3.514, 4.926, 11.09], [4.741, 8.423, 7.408], [0.802, 10.331, 17.584], [9.377, 7.572, 12.947], [5.104, 2.772, 8.51], [7.849, 6.193, 15.078], [5.697, 9.625, 5.331], [1.774, 3.389, 7.864], [0.737, 5.004, 11.323], [5.662, 4.224, 6.396], [7.48, 2.324, 17.301], [3.788, 7.325, 8.164], [6.157, 9.03, 9.878], [4.131, 4.553, 22.806], [7.631, 9.806, 22.824], [5.881, 1.889, 21.709], [7.631, 0.774, 21.432], [2.354, 7.421, 19.486], [9.352, 2.144, 19.369], [5.882, 8.511, 23.193], [4.132, 3.3, 21.221], [7.634, 8.555, 21.239], [4.155, 7.469, 17.538], [4.339, 8.95, 11.837], [5.879, 5.701, 23.239], [5.878, 0.455, 23.245], [6.408, 6.442, 15.75], [5.912, 2.175, 19.507], [2.457, 6.102, 17.824], [4.118, 8.736, 19.107], [5.932, 6.209, 17.827], [5.799, 7.405, 19.566], [4.131, 0.773, 21.424], [9.321, 6.164, 17.973], [0.613, 3.61, 19.111], [4.13, 9.808, 22.821], [0.63, 0.774, 21.425], [0.631, 4.555, 22.811], [7.607, 3.553, 19.029], [4.133, 8.553, 21.238], [5.772, 0.859, 17.873], [7.629, 4.553, 22.81], [0.889, 2.265, 17.58], [2.381, 0.457, 23.242], [3.957, 2.137, 17.69], [9.483, 9.976, 19.291], [0.589, 5.049, 17.67], [2.382, 7.143, 21.718], [9.377, 3.261, 23.184], [5.454, 2.925, 14.924], [7.692, 10.375, 17.702], [4.178, 3.612, 19.076], [0.639, 8.84, 19.133], [9.384, 8.514, 23.195], [7.664, 8.918, 19.148], [9.341, 4.66, 19.422], [0.237, 7.071, 13.67], [7.631, 6.029, 21.426], [9.38, 1.892, 21.713], [5.885, 0.585, 15.894], [9.382, 7.144, 21.719], [2.383, 5.702, 23.239], [2.367, 10.019, 19.519], [9.502, 7.449, 19.59], [7.652, 7.516, 17.801], [2.419, 4.648, 19.32], [2.382, 3.262, 23.177], [0.626, 3.301, 21.227], [9.382, 0.457, 23.246], [2.381, 1.89, 21.708], [7.63, 3.302, 21.224], [9.354, 1.348, 15.557], [9.381, 5.702, 23.239], [0.632, 6.026, 21.425], [0.586, 7.644, 17.46], [0.631, 8.552, 21.237], [7.202, 1.815, 15.23], [0.631, 9.808, 22.82], [5.882, 7.144, 21.718], [5.88, 3.259, 23.178], [9.45, 0.904, 17.75], [5.892, 4.704, 19.299], [8.02, 7.122, 13.716], [4.132, 6.026, 21.42], [2.381, 8.514, 23.191], [9.254, 6.361, 15.879], [4.713, 2.661, 13.251], [9.499, 0.031, 14.054], [0.937, 8.275, 10.537], [2.38, 0.902, 18.139], [7.67, 4.992, 17.594], [0.656, 3.964, 15.115], [9.866, 9.167, 15.266], [4.76, 9.103, 15.025], [5.812, 9.903, 19.283], [3.149, 3.459, 13.466], [1.976, 6.216, 15.796], [3.894, 10.211, 17.596], [2.106, 8.891, 15.022], [4.155, 4.975, 17.481], [4.053, 5.909, 14.531], [0.819, 7.753, 15.431], [2.343, 2.12, 19.629], [7.839, 4.63, 14.474], [4.334, 0.776, 12.906]]}, "run_times": ["melt and quench of 2 cells with the learned potential PET-MAD, 64 runs (164 atoms): 2,117 to 5,622 s each on 4 vCPUs (AMD EPYC, Intel Xeon).", "r²SCAN relaxation, 128 runs (164 atoms): 115 to 777 s each on 16 vCPUs (AMD EPYC, Intel Xeon).", "HSE06 single point, 4 runs (164 atoms): 643 to 810 s each on 16 vCPUs (AMD EPYC)."]}